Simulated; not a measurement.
{"formula": "HfPdZnIn", "space_group": "F-43m", "property": "optical response and colour of a metal", "method": {"name": "r²SCAN", "program": "dft", "known_error": "In our tests on 21 metals, its reflectance near 633 nm missed the measured one by 4 percentage points in the median, but by 19 to 28 in copper, TiN and AuAl₂, and in an earlier test by 38 in VN."}, "notes": ["The spectrum is that of independent particles, without local fields or spin–orbit coupling. The free electrons' damping isn't calculated, but taken as 0.1 eV. The transitions between bands are smeared by 0.1 eV, and their lifetimes, which would smooth peaks and dips, are left out.", "A reflectance is a flat surface's at normal incidence, and the colour is that of its mirror reflection in daylight. They and ε are means over polarisations. The film is free-standing and has that mean ε, and the sunlight is AM1.5G. The sphere is far smaller than the wavelength, and a value for a range is a mean over photon energy. The dip is the lowest clear local minimum from 390 to 750 nm, and its place is only rough.", "The lowest plasmon is taken as the first energy at which ε₁ rises through zero with an ε₂ under 2, or under 5 if that zero is sharp. The strongest peak of energy loss can lie far higher. Over 8 eV ε₁ often grazes zero, so the plasmon can be many eV wide, and another zero could have counted. Its energy hasn't been tested against measurement."], "values": {"unscreened_plasma_energy_of_free_electrons_eV": 5.25, "lowest_plasmon_eV": 13.19, "interband_onset_eV": 0.67, "reflectance_percent": {"450 nm": 41, "550 nm": 45, "633 nm": 51, "650 nm": 51}, "permittivity_at_633_nm": {"ε1": -0.47, "ε2": 16}, "dip_in_reflectance": {"wavelength_nm": 400, "reflectance_percent": 37}, "interband_ε2": {"0.5 eV": 0.06, "0.75 eV": 3.8, "1 eV": 18, "1.25 eV": 21, "1.5 eV": 37, "2 eV": 15, "3 eV": 11, "5 eV": 14}, "plasmonic_quality_−ε1/ε2_at_633_nm": 0.03, "colour_CIELAB": {"L*": 74, "a*": 3, "b*": 5, "C*": 6}, "sunlight_absorbed_by_an_opaque_piece_percent": 46, "daylight_through_a_10_nm_film_percent": 31, "absorption_of_a_small_sphere_in_water_um2_per_um3": {"400 to 700 nm": 16, "700 to 1350 nm": 5.0}, "mean_interband_ε2_from_800_to_2500_nm": 16}, "structure": {"cell": {"a": 6.541}, "sites": [["Hf", "4a", 0, 0, 0], ["Pd", "4c", 0.25, 0.25, 0.25], ["Zn", "4d", 0.75, 0.75, 0.75], ["In", "4b", 0.5, 0.5, 0.5]], "relaxed_in": "r²SCAN", "starting_structure": "a calculated one from the Alexandria database"}, "ground_state": {"method": "r²SCAN", "program": "dft", "energy_above_hull_meV_per_atom": 65, "magnetic_order": "none"}, "notes_on_the_results": {"notes": ["The mean ε₁ first rises through zero at 0.84 eV, but with an ε₂ of 15 that is too damped to count as a plasmon. The lowest zero that is sharp, or has little loss, is the plasmon at 13.19 eV.", "Up to 8 eV, the mean ε₂ of the transitions between bands has local peaks of 38 at 1.5 eV and 19 at 4.0 eV. It first reaches 1 at 0.67 eV. A clear window, in which it stays under 1 just above the plasmon, is looked for only where the plasmon lies under 5 eV.", "Between 0.5 and 5 eV, a small sphere of it in water absorbs with its most prominent peak at 3.04 eV, where its cross-section for each volume is 19 μm² per μm³ and ε is 4.5 + 11i. By 5 eV that cross-section has risen further, to 37. The sphere's plasmon needs ε₁ near −3.5 and a small ε₂."]}, "run_times": {"this_property": ["r²SCAN single point with independent-particle optics (4 atoms, 1,024 k-points, 67 bands, k·p interpolation between the k-points): 28 s on 4 vCPUs (AMD EPYC)."]}}